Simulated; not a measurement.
{"formula": "Cr2MnRuN", "space_group": "Amm2", "property": "relaxed structure and formation energy", "method": {"name": "r²SCAN", "program": "dft", "known_error": "On magnetic metals in our tests, it missed measured formation enthalpies by 0.08 eV per atom and volumes by 2% on average. Its competing phases and elements may have used any of our builds. Put on one zero, their energies agreed within 0.13 meV per atom in nine of ten, but about one magnetic run in fifty ended in another state."}, "notes": ["A learned potential took the relaxation's first steps, and DFT finished it. No distortion of lower symmetry was looked for, except any that an order of spins or orbitals brings, so the crystal may be unstable against one.", "The hull is built from a list of measured and predicted phases of these elements, in the same method. Most of those were relaxed by a learned potential and then loosely by DFT, which in a few left the potential's cell as it was.", "In our tests the cohesive energies of 22 transition metals missed by 0.4 eV per atom on average, and a compound carries its elements' errors in proportion.", "The states at the Fermi level are averaged over about 0.1 eV.", "Our list of phases has no other structure of this formula, so none was compared.", "r²SCAN can give a metal moments that are too large, or that the real one lacks, and can choose the wrong order.", "r²SCAN puts the magnetic metals Cr, Fe and Co too low in energy beside many of their compounds, so this crystal's energy above the hull may be too high."], "values": {"formation_energy_eV_per_atom": -0.193, "energy_above_hull_meV_per_atom": 213, "cohesive_energy_eV_per_atom": 4.45, "band_gap_eV": 0.0, "states_at_fermi_level_per_eV_per_atom": 0.57, "unenhanced_sommerfeld_coefficient_mJ_per_K2_per_mol_of_atoms": 1.35, "density_g_per_cm3": 7.72, "volume_Å3_per_atom": 11.79, "magnetic_order": "antiferromagnetic", "kind_of_order_is_decided_in_this_method": true, "net_moment_μB_per_formula_unit": 0.0, "dimensions_of_bonding": 3, "is_polar": true, "nearest_neighbours_Å": {"Cr–N": 1.94, "Mn–N": 1.96, "Cr–Ru": 2.65}, "neighbours": {"Cr": "2 N at 1.94 Å (176° apart), 4 Cr (1 at 2.65, 2 at 2.74 and 1 at 2.85 Å), 4 Ru (2 at 2.65 and 2 at 2.87 Å) and 4 Mn (2 at 2.69 and 2 at 2.84 Å)", "Mn": "2 N at 1.96 Å (171° apart), 8 Cr (4 at 2.69 and 4 at 2.84 Å) and 4 Ru (1 at 2.72, 2 at 2.75 and 1 at 2.77 Å)", "Ru": "8 Cr (4 at 2.65 and 4 at 2.87 Å) and 4 Mn (1 at 2.72, 2 at 2.75 and 1 at 2.77 Å)", "N": "4 Cr at 1.94 Å and 2 Mn at 1.96 Å [NCr₄Mn₂ octahedron, angles 86 to 94°]"}, "shortest_distances_of_other_pairs_Å": {"Mn–Mn": 3.88, "Ru–Ru": 3.88}, "lowest_mixture_of_other_formulas": [{"formula": "CrN", "space_group": "Fm-3m", "share_of_atoms": 0.4, "formation_energy_eV_per_atom": -0.862, "structure_is_from": "the Materials Project"}, {"formula": "CrMn2Ru", "space_group": "Fm-3m", "share_of_atoms": 0.4, "formation_energy_eV_per_atom": -0.155, "structure_is_by_analogy": true}, {"formula": "Cr", "share_of_atoms": 0.1}, {"formula": "Ru", "share_of_atoms": 0.1}], "energy_above_that_mixture_meV_per_atom": 213}, "structure": {"cell": {"a": 3.913, "b": 5.494, "c": 5.483}, "sites": [["Cr", "4d", 0, 0.2408, 0], ["Mn", "2b", 0.5, 0, 0.2867], ["Ru", "2b", 0.5, 0, 0.7822], ["N", "2a", 0, 0, 0.2591]], "relaxed_in": "r²SCAN", "before_relaxation": {"source": "a calculated one from the Alexandria database", "space_group": "P4/mmm", "cell": {"a": 3.83, "c": 3.813}, "sites": [["Cr", "2e", 0, 0.5, 0.5], ["Mn", "1a", 0, 0, 0], ["Ru", "1c", 0.5, 0.5, 0], ["N", "1b", 0, 0, 0.5]]}}, "notes_on_the_results": {"notes": ["The crystal's relaxation began in space group P4/mmm with 5 atoms in the primitive cell, and didn't keep that symmetry.", "The formation energy is relative to antiferromagnetic bcc Cr, antiferromagnetic δ-Mn (lower in r²SCAN than its usual form), hcp Ru and N₂ molecules.", "Against the structure on which the magnetic orders were first compared, the lowest one's relaxation shifts atoms by up to 0.11 Å."]}, "run_times": {"relaxation_and_ground_state": ["The learned potential PET-OMat, first guess at the structure, which DFT may not use (5 atoms): 7 s on 4 vCPUs (AMD EPYC).", "r²SCAN single point, 22 runs: from 7 s (5 atoms, 180 k-points, spin-polarised) to 27 s (10 atoms, 350 k-points, spin-polarised, light settings) on 4 vCPUs (AMD EPYC), summing to 5.6 min.", "r²SCAN single point, 4 runs (10 atoms, spin-polarised): from 8 s (7×7×7 k-mesh, light settings) to 20 s (800 k-points) on 16 vCPUs (AMD EPYC), summing to 55 s.", "r²SCAN relaxation, with its SCF unconverged (5 atoms, 686 k-points, spin-polarised): 88 s on 4 vCPUs (AMD EPYC).", "r²SCAN relaxation (5 atoms, 686 k-points, spin-polarised, 9 steps): 2.8 min on 16 vCPUs (AMD EPYC).", "r²SCAN relaxation, 5 runs (spin-polarised): from 11 s (5 atoms, 1,458 k-points, 4 steps) to 31 s (10 atoms, 320 k-points, 12 steps) on 16 vCPUs (AMD EPYC), summing to 1.8 min.", "r²SCAN single point with band energies (10 atoms, 800 k-points, bands at 315 k-points, spin-polarised): 36 s on 16 vCPUs (AMD EPYC).", "Together these used 2.1 vCPU-hours."]}}